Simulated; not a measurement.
{"formula": "SrMgSi2", "space_group": "Pnma", "property": "plasma frequency and Fermi velocity", "method": {"name": "r²SCAN", "program": "The DFT code and BoltzTraP2 26.3.1", "known_error": "In our tests on 28 metals, its plasma frequencies missed the measured ones by 13% in the median and were mostly too high, most of all in the magnets Fe and FeSn, at 1.7 and 2.6 times the measured."}, "notes": ["BoltzTraP2 interpolated the bands from 715 irreducible k-points. The sums over the Fermi surface are at 300 K, without spin–orbit coupling. The plasma frequency is Drude's, unscreened. All electrons are taken to have one mean free path λ, which isn't calculated. Correlations that make electrons heavier are left out.", "The remaining notes are on the crystal's structure and ground state.", "A crystal with this formula and space group has been made, but this one began from another, predicted structure, and needn't have the same arrangement of atoms."], "caution": "The crystal's structure or ground state is in some doubt; see the notes after the results.", "values": {"plasma_frequency_eV": 2.28, "rms_fermi_velocity_1e5_m_per_s": 3.9, "resistivity_times_mean_free_path_1e-16_ohm_m2": 39.8, "lowest_plasma_frequency_eV": 1.78, "highest_plasma_frequency_eV": 2.89, "resistivity_times_mean_free_path_along_best_axis_1e-16_ohm_m2": 25.6, "resistivity_times_mean_free_path_along_worst_axis_1e-16_ohm_m2": 72.5}, "structure": {"cell": {"a": 8.245, "b": 3.925, "c": 11.223}, "sites": [["Sr", "4c", 0.1233, 0.25, 0.1307], ["Mg", "4c", 0.0152, 0.25, 0.6196], ["Si", "4c", 0.1813, 0.25, 0.8277], ["Si", "4c", 0.2141, 0.25, 0.4269]], "relaxed_in": "r²SCAN", "starting_structure": "a calculated one from the Alexandria database"}, "ground_state": {"method": "r²SCAN", "program": "dft", "energy_above_hull_meV_per_atom": 33, "magnetic_order": "none"}, "notes_on_the_results": {"notes": ["The plasma frequency is 2.89 eV along b, 2.01 along a and 1.78 along c, with a root mean square of 2.28. On their own k-mesh, these sums have 0.30 states per eV and atom at the Fermi level.", "The resistivity times λ is 25.6 × 10⁻¹⁶ Ω m² along b, 44.4 along a and 72.5 along c, with a harmonic mean of 39.8.", "The remaining notes are on the crystal's structure and ground state.", "The crystal lies 33 meV per atom above another structure of this formula, one from the Materials Project in space group Pnma too but with its atoms arranged differently."]}, "run_times": {"this_property": ["r²SCAN single point with band energies, 7 runs (16 atoms, 120 k-points): from 9 s (bands at 46 k-points) to 41 s (bands at 715 k-points) on 16 vCPUs (AMD EPYC), summing to 2.2 min.", "BoltzTraP2, band interpolation and Boltzmann transport, 4 runs (16 atoms, 7 bands): from 2 s (46 irreducible k-points) to 4 s (715 irreducible k-points) on 4 vCPUs (Intel Xeon), summing to 12 s.", "Together these used 36 vCPU-minutes."]}}